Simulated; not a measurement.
{"property": "capture of carriers at a defect's level", "host": "monoclinic HfO₂", "formula": "HfO2", "space_group": "P2_1/c", "defect": "Zr on a site of Hf next to an interstitial F", "symbol": "Zr_Hf–F_i", "level": "(+1/0)", "method": "Every value is calculated by DFT, and not measured, in our plane-wave PAW DFT code. Each is under its method's name: the screened hybrid HSE06; DD-r²SCAN, which is r²SCAN with a share of 1/ε∞ = 0.22 of unscreened exact exchange; the middle-range hybrid HISS; or plain r²SCAN, whose gap is too narrow. The cell has 144 sites, on r²SCAN's lattice, with one mean-value k-point and smooth cutoffs centred on 510 eV (HSE06 and HISS) and 570 eV (DD-r²SCAN and r²SCAN). Each charge's start came from a search of many sites, shapes and spins in r²SCAN and HSE06, on an earlier build. HSE06 relaxed those starts. To find two states that a downhill path joins, one charge's structure is then given the other charge and relaxed. Each method relaxed both states at those spins, and followed each along the line through the minima, with closed shells kept unpolarised. Lower electronic states were searched for at both minima's structures, and not at the other points. The points take a looser SCF tolerance than the default, which moved a test's energy by under 0.2 meV. Where the carrier leaves its orbital on the defect, the difference of the two curves is extended as a straight line. Levels have Kumagai and Oba's correction (Phys. Rev. B 89, 195205), and count from that method's own band edges. The ions beyond the cell are added, as a second vibration that a point charge displaces, to the relaxation energies, Huang–Rhys factors, light, barriers and cross-sections. Cross-sections follow Alkauskas, Yan and Van de Walle (Phys. Rev. B 90, 075202), on each method's anharmonic curves. All take HSE06's electron–phonon coupling with the bands within 26 meV of the edge, uncorrected for the cell's charge, and a point charge's Sommerfeld factor at HSE06's harmonic mean mass. That analysis is by our own code. There is no spin–orbit coupling, dispersion term, vibrational entropy or narrowing of the gap by vibrations.", "lab_check": {"result": "This kind missed most of the marks that were set before it was compared with measurements. Only its levels passed. The figures are HSE06's, mostly for Si, Ge and GaN, and no gate oxide or silicon nitride was checked.", "levels": "Passed in HSE06 and DD-r²SCAN, and missed in the other two. 55 of 57 were found, and missed by 0.13 eV on average (10% of the gap), and by up to 0.67. DD-r²SCAN's missed by 0.13, HISS's by 0.18 and r²SCAN's by 0.28. Differences within a host missed by 0.14 eV, which is 90% of their mean size, though those over 0.2 eV had the right sign in 93% of pairs. The only three in oxides (Ga₂O₃ and ZnO) were all about 0.4 eV too shallow (34 to 71% of their depth). HSE06's gaps of GaN and AlN are 8% too narrow, and the other hybrids' 5 to 16% too wide. Oxides' gaps may be further off.", "relaxation_energies": "Missed. 20 were too large by 0.17 eV on average (53% of the measured mean), as an offset and not a factor, and the other hybrids' were larger still. In GaN about 0.07 eV of that comes from how the measured ones are defined. Changes within a host were good to 28%, and those over 0.1 eV had the right sign in 96% of pairs. Ten phonon energies were 37% too low, largely as they leave out the ions beyond the cell.", "light": "Missed. All 16 energies were too low, by 0.45 eV on average (17%; DD-r²SCAN's missed by 12% and HISS's by 11%) and by up to 1.3 in ZnO, though changes over 0.2 eV within a host all had the right sign. Ten widths in GaN were within 11% on average, but their order was unreliable.", "cross_sections": "Missed badly. 30 of 44 got a value. The 16 that release under three times their relaxation energy were off by a median factor of 10, and by up to 10⁵. The other 14 were off by a median factor of about 6,000, and by up to 10¹⁰ or more, nearly all too low, as were all 7 at attractive centres.", "barriers": "Missed. The cross-sections' own had a value for only 11, which missed by 0.02 eV on average, or as much as their size. Of the 16 classical barriers on the curves, 8 were under 0.1 eV, and the rest were 0.12 to 2.3 eV. So a high barrier or a small cross-section here doesn't show that the real capture is slow."}, "known_error": "A random sample, of 69 levels of 25 defects, was repeated in HSE06 in a cell about twice as large, at one k-point. In gaps over 2 eV the levels moved by 0.3% of the gap on average, the relaxation energies by 1.5% of their mean and the barriers by 5% of theirs. In narrower gaps those were 1.3%, 7% and 27%, the last mostly in a few cases. Cross-sections typically moved under twofold, but at worst by over 10⁵ (in Ge). By the later, fuller set of those repeats, about one in nine distances between the minima, and one in seven Huang–Rhys factors, moved by 10% or more. Searching 26 crossings in all coordinates changed their barriers by about 20% of their mean, and lowered 5 by over 0.1 eV. In a small cell, VASP's HSE06 repeated 172 sums of the two relaxation energies to 0.3% of their mean in the wider gaps, and to 0.5% in the narrower. In one more it ended in another electronic state, and was 55% higher. A barrier that rests on an extended curve is rough. Searching 61 defects again, with three times the random moves, found a lower state at 7 of their 183 stable charges (4%).", "definitions": "Q is the mass-weighted distance along the straight line from the higher charge's minimum (x = 0) to the lower's (x = 1). A charge's relaxation energy is its energy at the other's structure above its own minimum. Its phonon energy is from the cell's curvature along Q about that minimum, and its Huang–Rhys factor counts the phonons in its relaxation. A barrier on the curves is the least classical energy at which the two states meet, with the carrier at its band's edge. Tunnelling or a crossing off the line can make a real activation energy far lower, and a repulsive centre's field adds to it. Marcus's is (released − λ)²/4λ, for the mean relaxation energy λ, where the two are within twofold. A capture is inverted if it releases more than the final charge's relaxation energy. Light's energies are vertical ones, between the level and that band's edge. They're given where they lie in the gap and both charges keep the carrier on the defect, and don't show that it glows. A width is at half height, for a Gaussian. It takes one vibration along the line for all those in the cell, and so is narrower than they would give wherever soft and stiff ones both take part. A cross-section is for direct capture by many phonons alone, into one final structure, and is the coefficient over √(3kT/m), with the density-of-states mass. It leaves out capture through excited or hydrogen-like states, other vibrations, Auger capture and light, so a real one can be far larger. The carrier is taken to be in its band, though many oxides trap holes by themselves. A host's atom between the sites, with an empty site beside it, has sometimes just swung aside by about 1 Å, with its bonds whole. A small v is a vacancy.", "notes_with_values_in_HSE06_unless_they_name_another_method": ["In this host HSE06 traps a hole with no defect, about 0.11 eV from its band's edge. So a defect binds one only by as much as its level is deeper than that.", "Some of these results are doubtful; see the notes after them."], "band_gap_eV": {"HSE06": 5.72, "DD-r²SCAN": 6.58, "HISS": 6.58, "r²SCAN": 4.59}, "level_above_valence_band_eV": {"HSE06": 0.61, "DD-r²SCAN": 1.09, "HISS": 1.11, "r²SCAN": -0.02}, "distance_between_the_minima_u½Å": {"HSE06": 3.49, "DD-r²SCAN": 3.56, "HISS": 3.63, "r²SCAN": 3.09}, "longest_move_of_an_atom_Å": {"HSE06": 0.39, "DD-r²SCAN": 0.39, "HISS": 0.4, "r²SCAN": 0.33}, "part_of_each_relaxation_energy_from_ions_beyond_the_cell_eV": 0.28, "states": [{"charge": 1, "net_spin_μB": 2, "structure_in_HSE06": "One Zr lies on a 7-fold site of Hf, with 7 O at 2.05 to 2.30 Å and 1 F at 2.26 Å. One F lies between the sites, with 6 O at 2.11 to 2.66 Å, 1 Zr at 2.26 Å and 2 Hf at 2.26 to 2.54 Å. Those two atoms are 2.26 Å apart.", "relaxation_is_a_rough_one_from_an_extended_curve_in": "HSE06, DD-r²SCAN, HISS and r²SCAN", "relaxation_energy_eV": {"HSE06": 1.15, "DD-r²SCAN": 1.37, "HISS": 1.55, "r²SCAN": 0.94}, "phonon_energy_meV": {"HSE06": 28, "DD-r²SCAN": 29, "HISS": 29, "r²SCAN": 24}, "Huang_Rhys_factor": {"HSE06": 35.0, "DD-r²SCAN": 41.0, "HISS": 47.0, "r²SCAN": 31.0}}, {"charge": 0, "net_spin_μB": 1, "structure_in_HSE06": "One Zr lies on a 7-fold site of Hf, with 7 O at 2.04 to 2.29 Å and 1 F at 2.24 Å. One F lies between the sites, with 5 O at 2.07 to 2.55 Å, 1 Zr at 2.24 Å and 2 Hf at 2.36 to 2.45 Å. Those two atoms are 2.24 Å apart.", "relaxation_energy_eV": {"HSE06": 1.53, "DD-r²SCAN": 1.63, "HISS": 1.72, "r²SCAN": 1.15}, "phonon_energy_meV": {"HSE06": 30, "DD-r²SCAN": 30, "HISS": 31, "r²SCAN": 30}, "Huang_Rhys_factor": {"HSE06": 45.0, "DD-r²SCAN": 48.0, "HISS": 50.0, "r²SCAN": 33.0}}], "electron_capture": {"reaction": "Zr_Hf–F_i(+1) + e⁻ → Zr_Hf–F_i(0)", "centre": "attractive", "energy_released_eV": {"HSE06": 5.11, "DD-r²SCAN": 5.49, "HISS": 5.47, "r²SCAN": 4.6}, "barrier_rests_on_an_extended_curve_in": "HSE06, DD-r²SCAN, HISS and r²SCAN", "barrier_on_the_curves_eV": {"HSE06": "over 2.5", "r²SCAN": "over 2.5"}, "Marcus's_barrier_eV": {"HSE06": "over 2.5", "DD-r²SCAN": "over 2.5", "HISS": 2.24, "r²SCAN": "over 2.5"}, "emitted_light_eV": {"HSE06": 3.58, "DD-r²SCAN": 3.86, "HISS": 3.74, "r²SCAN": 3.45}, "its_width_at_0_K_eV": {"HSE06": 0.54, "DD-r²SCAN": 0.58, "HISS": 0.61, "r²SCAN": 0.47}, "doubts_on_the_cross_section": "In HSE06 the capture releases over three times its relaxation energy, where one vibration gives far too little, and other routes usually take over. An attractive centre often captures much faster through its hydrogen-like states.", "direct_multiphonon_cross_section_at_300_K_cm²": {"HSE06": "under 1e-24", "DD-r²SCAN": "under 1e-24", "HISS": "under 1e-24", "r²SCAN": "under 1e-24"}, "in_HSE06": {"coupling_eV_per_u½Å": 0.013, "coupling_taken_at": "Zr_Hf–F_i(+1)", "Sommerfeld_factor_at_300_K": 10.0}}, "hole_capture": {"reaction": "Zr_Hf–F_i(0) + h⁺ → Zr_Hf–F_i(+1)", "centre": "neutral", "energy_released_eV": {"HSE06": 0.61, "DD-r²SCAN": 1.09, "HISS": 1.11, "r²SCAN": -0.02}, "barrier_rests_on_an_extended_curve_in": "HSE06, DD-r²SCAN, HISS and r²SCAN", "barrier_on_the_curves_eV": {"HSE06": 0.09, "DD-r²SCAN": 0.02, "HISS": 0.04}, "Marcus's_barrier_eV": {"HSE06": 0.1, "DD-r²SCAN": 0.03, "HISS": 0.04, "r²SCAN": 0.27}, "absorbed_light_that_frees_the_carrier_eV": {"HSE06": 2.14, "DD-r²SCAN": 2.72, "HISS": 2.83, "r²SCAN": 1.14}, "doubts_on_the_cross_section": "A value over 1.4e-14 cm² passes what s-wave scattering allows at 300 K, so it only shows that the capture is very fast.", "direct_multiphonon_cross_section_at_300_K_cm²": {"HSE06": 2.8e-15, "DD-r²SCAN": 3.2e-14, "HISS": 1.5e-14, "r²SCAN": 1.8e-18}, "its_range_among_the_hybrids_in_decades": 1.1, "in_HSE06": {"coupling_eV_per_u½Å": 0.037, "coupling_taken_at": "Zr_Hf–F_i(+1)", "Sommerfeld_factor_at_300_K": 1.0, "coefficient_at_300_K_cm³_per_s": 1.8e-08, "cross_section_cm²": {"150 K": 1.3e-15, "450 K": 4.1e-15}, "its_activation_energy_near_300_K_eV": 0.03}}, "agreement_between_methods": {"the_level_lies": {"in the gap's lower half": "HSE06, DD-r²SCAN and HISS", "outside the gap": "r²SCAN"}, "the_lower_barrier_on_the_curves_is": {"the hole's": "HSE06, DD-r²SCAN, HISS and r²SCAN"}, "the_electron's_capture_is": {"inverted": "HSE06, DD-r²SCAN, HISS and r²SCAN"}, "the_hole's_capture_is": {"not inverted": "HSE06, DD-r²SCAN, HISS and r²SCAN"}, "range_of_λ_among_the_hybrids_as_percent_of_its_mean": 20}, "atoms_in_HSE06": {"orbital_that_takes_the_carrier": "By Löwdin's projections at x = 0.5 and one k-point, which can make like atoms differ, it has 61% on O3 (mostly p), 13% on O11 (mostly p) and 8% on F1 (mostly p), and 3% on the half of the atoms that is furthest from the defect.", "bonds_and_near_distances_that_change_most_Å_from_+1_to_0": ["F1–O3 2.11 → 2.37", "Hf1–O3 2.207 → 2.061", "O12–Hf1 2.170 → 2.291", "O3–Zr1 2.295 → 2.176", "Hf3–O3 2.138 → 2.029", "Hf1–F1 2.259 → 2.356", "Hf2–F1 2.542 → 2.446"], "columns": "atom | place at x = 0, in Å from the defect's middle | move to x = 1, in Å | moments at x = 0 and 1, in μB | Bader charges likewise", "nearest_atoms": ["Zr1 | -0.41 0.98 -0.37 | 0.03 -0.05 0.06 | 0.01 0.01 | 2.75 2.75", "F1 | 0.41 -0.98 0.37 | -0.13 -0.19 -0.31 | 0.18 0.10 | -0.72 -0.77", "O1 | 1.33 2.00 -0.04 | -0.01 0.03 0.00 | 0.00 0.00 | -1.34 -1.34", "O2 | -1.05 2.37 -1.79 | 0.00 -0.01 0.01 | 0.00 0.00 | -1.39 -1.40", "O3 | 0.23 0.57 1.79 | 0.01 -0.07 -0.06 | 0.73 0.00 | -0.85 -1.34", "O4 | 1.06 -0.21 -1.53 | 0.03 0.05 -0.02 | 0.67 0.69 | -0.90 -0.87", "O5 | -1.47 2.46 0.79 | -0.01 0.01 0.01 | 0.01 0.00 | -1.39 -1.40", "O6 | -1.96 -0.19 0.61 | -0.04 0.00 0.00 | 0.00 0.00 | -1.39 -1.40", "O7 | -1.47 -0.16 -2.00 | 0.01 -0.01 -0.01 | 0.00 0.00 | -1.40 -1.40", "Hf1 | -0.83 -1.32 2.23 | 0.07 0.07 -0.06 | 0.01 0.00 | 2.79 2.79", "O8 | 1.39 -3.25 -0.15 | 0.06 -0.09 -0.02 | 0.01 0.00 | -1.34 -1.35", "Hf2 | 2.53 -1.70 -0.85 | -0.03 -0.01 0.01 | 0.01 0.01 | 2.79 2.79", "O9 | 0.91 -2.35 2.52 | 0.04 0.02 -0.05 | 0.00 0.00 | -1.35 -1.36", "O10 | -1.51 -2.76 0.81 | 0.00 0.00 0.00 | 0.00 0.00 | -1.40 -1.40", "Hf3 | 2.20 1.39 1.81 | -0.13 -0.03 0.02 | 0.00 0.00 | 2.76 2.76", "O11 | 0.91 2.82 2.51 | 0.05 0.13 -0.01 | 0.10 0.00 | -1.30 -1.35", "O12 | -1.89 -2.80 3.41 | 0.00 -0.01 0.00 | 0.00 0.00 | -1.40 -1.41"]}, "curves_in_HSE06": {"columns": "x | Q in u½Å | the cell's energy in eV above its own minimum, of Zr_Hf–F_i(+1) | of Zr_Hf–F_i(0). Brackets mark a point that the curve leaves out, as one charge's electrons are changing their state there or before it, and a dash one that wasn't obtained.", "points": ["-1.43 | -5.00 | 2.603 | –", "-1.06 | -3.72 | 1.408 | –", "-0.71 | -2.48 | 0.611 | –", "-0.36 | -1.26 | 0.154 | (1.686)", "0.00 | 0.00 | 0.000 | 1.248", "0.25 | 0.87 | 0.068 | 0.723", "0.50 | 1.75 | 0.259 | 0.325", "0.75 | 2.62 | 0.524 | 0.082", "1.00 | 3.49 | (0.649) | 0.000", "1.33 | 4.64 | (0.785) | 0.143", "1.67 | 5.83 | (1.224) | 0.606", "2.01 | 7.03 | (1.999) | 1.409", "2.36 | 8.26 | (3.174) | 2.614"]}, "host_crystal": {"primitive_cell_Å": ["5.1136 0.0000 -0.0068", "0.0000 5.1816 0.0000", "-0.8647 0.0000 5.2237"], "supercell_matrix": [[-1, 2, -1], [1, 2, 1], [2, -1, -1]], "nearest_image_Å": 12.4, "means_over_directions_in_r²SCAN": {"optical_permittivity": 4.55, "static_permittivity": 17.6, "mean_longitudinal_optical_phonon_meV": 83}, "masses_of_one_band_and_valley_in_HSE06": {"electron": {"density_of_states": 1.6, "harmonic_mean": 1.3}, "hole": {"density_of_states": 3.1, "harmonic_mean": 2.7}}}, "notes_on_the_results": {"notes_with_values_in_HSE06_unless_they_name_another_method": ["The search for starts, in HSE06 or r²SCAN, met a state well under its own lowest Zr_Hf–F_i(+1), at this charge or another, in which the host had rearranged further or another defect had formed. That state wasn't taken as a start.", "This Zr_Hf–F_i(0) lies 0.09 eV above the lowest that was found at that charge, and so is metastable. The level between the two charges' lowest states is at 0.52 eV from the valence band's edge.", "In r²SCAN the level lies outside the gap, so one of the two charges would give up its carrier to a band."]}, "run_times": ["HSE06 relaxation and search for lower electronic states in our DFT code, 4 runs (145 atoms): 32 to 75 s each on one H100.", "HSE06 in our DFT code: both charges' relaxations, the points of both curves, and the searches for lower electronic states (145 atoms): 292 s on one H100.", "HSE06 relaxation of the perfect supercell, and band edges in the primitive cell, in our DFT code (144 atoms): 19 s on one H200.", "HSE06 electron–phonon couplings with the band edges in our DFT code (145 atoms): 149 s on one H100.", "DD-r²SCAN in our DFT code: both charges' relaxations, the points of both curves, and the searches for lower electronic states (145 atoms): 579 s on one H100.", "DD-r²SCAN relaxation of the perfect supercell, and band edges in the primitive cell, in our DFT code (144 atoms): 26 s on one H200.", "HISS in our DFT code: both charges' relaxations, the points of both curves, and the searches for lower electronic states (145 atoms): 456 s on one H100.", "HISS relaxation of the perfect supercell, and band edges in the primitive cell, in our DFT code (144 atoms): 49 s on one H200.", "r²SCAN in our DFT code: both charges' relaxations, the points of both curves, and the searches for lower electronic states (145 atoms): 2,136 s on 32 vCPUs (AMD EPYC 9755).", "r²SCAN relaxation of the perfect supercell, and band edges in the primitive cell, in our DFT code (144 atoms): 21 s on 32 vCPUs (AMD EPYC)."]}